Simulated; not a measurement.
{"formula": "BiScO3", "space_group": "Pnma", "property": "infrared spectrum", "method": {"name": "r²SCAN, from the harmonic vibrations at Γ and the Born charges", "program": "dft", "known_error": "In our tests of r²SCAN on 200 measured infrared and Raman lines of 41 crystals, half of the frequencies were within 1.6% and nine in ten within 7%, soft ones worst, but no intensity was compared with a measurement."}, "notes": ["By symmetry, the optical modes are 32Ag + 28B1g + 32B2g + 28B3g, seen in Raman spectra alone; 31B1u + 27B2u + 31B3u, seen in infrared spectra alone; and 28Au, seen in neither.", "Only a few kinds of bond are examined in naming a mode's motion, so it may also stretch others.", "The lines are at their harmonic, transverse frequencies. Stability away from Γ wasn't calculated. Intensities are areas, averaged over directions and for a mole of the formula as it's written. A relative one has the largest as 100, and is null where symmetry forbids the line. Brackets give the direction of the field that is absorbed. Only the main shares of the kinetic energy are given.", "The values leave out spin–orbit coupling.", "The remaining notes are on the crystal's structure and ground state.", "With spin–orbit coupling a gap in r²SCAN is usually too narrow, so it needn't be nearer the real one than the gap without."], "caution": "The crystal's structure or ground state is in some doubt; see the notes after the results.", "structure": {"cell": {"a": 11.66, "b": 16.195, "c": 5.834}, "sites": [["Bi", "4c", 0.111, 0.25, 0.1883], ["Bi", "4c", 0.3792, 0.25, 0.8206], ["Bi", "8d", 0.1349, 0.0007, 0.321], ["Sc", "8d", 0.1212, 0.1251, 0.7542], ["Sc", "8d", 0.1285, 0.6247, 0.7509], ["O", "4c", 0.1626, 0.25, 0.8207], ["O", "4c", 0.3255, 0.25, 0.1829], ["O", "8d", 0.0092, 0.1482, 0.0369], ["O", "8d", 0.015, 0.6543, 0.4661], ["O", "8d", 0.0815, 0.5007, 0.6852], ["O", "8d", 0.233, 0.1043, 0.4671], ["O", "8d", 0.2551, 0.0927, 0.9731]], "relaxed_in": "r²SCAN", "starting_structure": "a measured one from the Crystallography Open Database"}, "values": {"infrared_active_lines": 89, "strongest_line_cm-1": 287, "its_intensity_km_per_mol": 584, "total_intensity_km_per_mol": 5536, "highest_polar_longitudinal_frequency_cm-1": 657, "lines": [{"frequency_cm-1": 42, "symmetry": "Au", "relative_intensity": null, "raman_active": false, "kinetic_energy": "Bi 72%, O 24%"}, {"frequency_cm-1": 43, "symmetry": "B2g", "relative_intensity": null, "raman_active": true, "kinetic_energy": "Bi 78%, O 17%"}, {"frequency_cm-1": 44, "symmetry": "B2u (∥ b)", "relative_intensity": 14, "raman_active": false, "kinetic_energy": "O 50%, Bi 33%, Sc 17%"}, {"frequency_cm-1": 44, "symmetry": "B3g", "relative_intensity": null, "raman_active": true, "kinetic_energy": "Bi 75%, O 24%"}, {"frequency_cm-1": 45, "symmetry": "B1u (∥ c)", "relative_intensity": 0, "raman_active": false, "kinetic_energy": "Bi 72%, O 26%"}, {"frequency_cm-1": 51, "symmetry": "Ag", "relative_intensity": null, "raman_active": true, "kinetic_energy": "Bi 74%, O 15%"}, {"frequency_cm-1": 52, "symmetry": "Au", "relative_intensity": null, "raman_active": false, "kinetic_energy": "Bi 73%, O 19%"}, {"frequency_cm-1": 52, "symmetry": "B1g", "relative_intensity": null, "raman_active": true, "kinetic_energy": "Bi 75%, O 18%"}, {"frequency_cm-1": 53, "symmetry": "B2g", "relative_intensity": null, "raman_active": true, "kinetic_energy": "Bi 73%, O 19%"}, {"frequency_cm-1": 55, "symmetry": "Ag", "relative_intensity": null, "raman_active": true, "kinetic_energy": "Bi 81%"}, {"frequency_cm-1": 57, "symmetry": "B2u (∥ b)", "relative_intensity": 9, "raman_active": false, "kinetic_energy": "Bi 73%, O 21%"}, {"frequency_cm-1": 58, "symmetry": "B3u (∥ a)", "relative_intensity": 0, "raman_active": false, "kinetic_energy": "Bi 82%"}, {"frequency_cm-1": 61, "symmetry": "Ag", "relative_intensity": null, "raman_active": true, "kinetic_energy": "Bi 81%"}, {"frequency_cm-1": 61, "symmetry": "B1g", "relative_intensity": null, "raman_active": true, "kinetic_energy": "Bi 76%, O 18%"}, {"frequency_cm-1": 61, "symmetry": "B3g", "relative_intensity": null, "raman_active": true, "kinetic_energy": "Bi 85%"}, {"frequency_cm-1": 65, "symmetry": "Au", "relative_intensity": null, "raman_active": false, "kinetic_energy": "Bi 92%"}, {"frequency_cm-1": 66, "symmetry": "Ag", "relative_intensity": null, "raman_active": true, "kinetic_energy": "Bi 88%"}, {"frequency_cm-1": 67, "symmetry": "B1u (∥ c)", "relative_intensity": 1, "raman_active": false, "kinetic_energy": "Bi 90%"}, {"frequency_cm-1": 67, "symmetry": "B3u (∥ a)", "relative_intensity": 10, "raman_active": false, "kinetic_energy": "Bi 83%"}, {"frequency_cm-1": 71, "symmetry": "B3g", "relative_intensity": null, "raman_active": true, "kinetic_energy": "Bi 87%"}, {"frequency_cm-1": 71, "symmetry": "B1g", "relative_intensity": null, "raman_active": true, "kinetic_energy": "Bi 88%"}, {"frequency_cm-1": 73, "symmetry": "B2u (∥ b)", "relative_intensity": 2, "raman_active": false, "kinetic_energy": "Bi 82%"}, {"frequency_cm-1": 73, "symmetry": "B3u (∥ a)", "relative_intensity": 0, "raman_active": false, "kinetic_energy": "Bi 98%"}, {"frequency_cm-1": 74, "symmetry": "B2g", "relative_intensity": null, "raman_active": true, "kinetic_energy": "Bi 92%"}, {"frequency_cm-1": 75, "symmetry": "Au", "relative_intensity": null, "raman_active": false, "kinetic_energy": "Bi 89%"}, {"frequency_cm-1": 75, "symmetry": "B1u (∥ c)", "relative_intensity": 0, "raman_active": false, "kinetic_energy": "Bi 90%"}, {"frequency_cm-1": 81, "symmetry": "B3u (∥ a)", "relative_intensity": 0, "raman_active": false, "kinetic_energy": "Bi 85%"}, {"frequency_cm-1": 83, "symmetry": "B2g", "relative_intensity": null, "raman_active": true, "kinetic_energy": "Bi 91%"}, {"frequency_cm-1": 85, "symmetry": "B1u (∥ c)", "relative_intensity": 0, "raman_active": false, "kinetic_energy": "Bi 85%"}, {"frequency_cm-1": 86, "symmetry": "Ag", "relative_intensity": null, "raman_active": true, "kinetic_energy": "Bi 85%"}, {"frequency_cm-1": 87, "symmetry": "Au", "relative_intensity": null, "raman_active": false, "kinetic_energy": "Bi 78%, O 17%"}, {"frequency_cm-1": 88, "symmetry": "B2u (∥ b)", "relative_intensity": 1, "raman_active": false, "kinetic_energy": "Bi 77%"}, {"frequency_cm-1": 89, "symmetry": "B1u (∥ c)", "relative_intensity": 0, "raman_active": false, "kinetic_energy": "Bi 68%, O 28%"}, {"frequency_cm-1": 91, "symmetry": "Ag", "relative_intensity": null, "raman_active": true, "kinetic_energy": "Bi 93%"}, {"frequency_cm-1": 91, "symmetry": "B1g", "relative_intensity": null, "raman_active": true, "kinetic_energy": "Bi 81%"}, {"frequency_cm-1": 92, "symmetry": "B3g", "relative_intensity": null, "raman_active": true, "kinetic_energy": "Bi 92%"}, {"frequency_cm-1": 93, "symmetry": "B3u (∥ a)", "relative_intensity": 0, "raman_active": false, "kinetic_energy": "Bi 87%"}, {"frequency_cm-1": 96, "symmetry": "B2g", "relative_intensity": null, "raman_active": true, "kinetic_energy": "Bi 91%"}, {"frequency_cm-1": 98, "symmetry": "B2g", "relative_intensity": null, "raman_active": true, "kinetic_energy": "Bi 88%"}, {"frequency_cm-1": 98, "symmetry": "Au", "relative_intensity": null, "raman_active": false, "kinetic_energy": "O 60%, Bi 30%"}, {"frequency_cm-1": 99, "symmetry": "B1u (∥ c)", "relative_intensity": 2, "raman_active": false, "kinetic_energy": "Bi 81%"}, {"frequency_cm-1": 99, "symmetry": "B1g", "relative_intensity": null, "raman_active": true, "kinetic_energy": "Bi 79%, O 15%"}, {"frequency_cm-1": 102, "symmetry": "B3g", "relative_intensity": null, "raman_active": true, "kinetic_energy": "Bi 81%"}, {"frequency_cm-1": 104, "symmetry": "B3u (∥ a)", "relative_intensity": 0, "raman_active": false, "kinetic_energy": "Bi 91%"}, {"frequency_cm-1": 106, "symmetry": "B2u (∥ b)", "relative_intensity": 0, "raman_active": false, "kinetic_energy": "Bi 92%"}, {"frequency_cm-1": 107, "symmetry": "B2g", "relative_intensity": null, "raman_active": true, "kinetic_energy": "Bi 92%"}, {"frequency_cm-1": 111, "symmetry": "B1g", "relative_intensity": null, "raman_active": true, "kinetic_energy": "Bi 42%, O 37%, Sc 20%"}, {"frequency_cm-1": 112, "symmetry": "B3g", "relative_intensity": null, "raman_active": true, "kinetic_energy": "O 62%, Bi 21%, Sc 18%"}, {"frequency_cm-1": 114, "symmetry": "Ag", "relative_intensity": null, "raman_active": true, "kinetic_energy": "Bi 96%"}, {"frequency_cm-1": 115, "symmetry": "B1u (∥ c)", "relative_intensity": 0, "raman_active": false, "kinetic_energy": "Bi 60%, O 31%"}, {"frequency_cm-1": 121, "symmetry": "B2g", "relative_intensity": null, "raman_active": true, "kinetic_energy": "O 75%, Bi 19%"}, {"frequency_cm-1": 124, "symmetry": "Au", "relative_intensity": null, "raman_active": false, "kinetic_energy": "O 53%, Sc 37%"}, {"frequency_cm-1": 128, "symmetry": "B3u (∥ a)", "relative_intensity": 2, "raman_active": false, "kinetic_energy": "O 62%, Sc 31%"}, {"frequency_cm-1": 137, "symmetry": "Ag", "relative_intensity": null, "raman_active": true, "kinetic_energy": "O 44%, Bi 29%, Sc 27%"}, {"frequency_cm-1": 138, "symmetry": "B1u (∥ c)", "relative_intensity": 12, "raman_active": false, "kinetic_energy": "O 68%, Sc 19%"}, {"frequency_cm-1": 140, "symmetry": "B3g", "relative_intensity": null, "raman_active": true, "kinetic_energy": "O 61%, Sc 33%"}, {"frequency_cm-1": 148, "symmetry": "B2g", "relative_intensity": null, "raman_active": true, "kinetic_energy": "O 64%, Sc 24%"}, {"frequency_cm-1": 151, "symmetry": "B2u (∥ b)", "relative_intensity": 2, "raman_active": false, "kinetic_energy": "O 51%, Sc 27%, Bi 23%"}, {"frequency_cm-1": 153, "symmetry": "B1g", "relative_intensity": null, "raman_active": true, "kinetic_energy": "O 70%, Sc 24%"}, {"frequency_cm-1": 160, "symmetry": "Ag", "relative_intensity": null, "raman_active": true, "kinetic_energy": "O 65%, Sc 22%"}, {"frequency_cm-1": 160, "symmetry": "B3u (∥ a)", "relative_intensity": 36, "raman_active": false, "kinetic_energy": "O 41%, Bi 30%, Sc 30%"}, {"frequency_cm-1": 175, "symmetry": "B2u (∥ b)", "relative_intensity": 0, "raman_active": false, "kinetic_energy": "O 87%"}, {"frequency_cm-1": 185, "symmetry": "B1g", "relative_intensity": null, "raman_active": true, "kinetic_energy": "O 73%, Sc 18%"}, {"frequency_cm-1": 185, "symmetry": "B3u (∥ a)", "relative_intensity": 0, "raman_active": false, "kinetic_energy": "O 82%"}, {"frequency_cm-1": 197, "symmetry": "B1g", "relative_intensity": null, "raman_active": true, "kinetic_energy": "Sc 63%, O 35%"}, {"frequency_cm-1": 202, "symmetry": "Ag", "relative_intensity": null, "raman_active": true, "kinetic_energy": "O 82%"}, {"frequency_cm-1": 203, "symmetry": "B3g", "relative_intensity": null, "raman_active": true, "kinetic_energy": "O 77%, Sc 21%"}, {"frequency_cm-1": 205, "symmetry": "Au", "relative_intensity": null, "raman_active": false, "kinetic_energy": "O 79%, Sc 20%"}, {"frequency_cm-1": 207, "symmetry": "Au", "relative_intensity": null, "raman_active": false, "kinetic_energy": "O 59%, Sc 39%"}, {"frequency_cm-1": 209, "symmetry": "B1u (∥ c)", "relative_intensity": 1, "raman_active": false, "kinetic_energy": "O 66%, Sc 31%"}, {"frequency_cm-1": 212, "symmetry": "B3g", "relative_intensity": null, "raman_active": true, "kinetic_energy": "Sc 55%, O 38%"}, {"frequency_cm-1": 213, "symmetry": "B2u (∥ b)", "relative_intensity": 2, "raman_active": false, "kinetic_energy": "O 58%, Sc 40%"}, {"frequency_cm-1": 214, "symmetry": "Ag", "relative_intensity": null, "raman_active": true, "kinetic_energy": "O 67%, Sc 30%"}, {"frequency_cm-1": 215, "symmetry": "Au", "relative_intensity": null, "raman_active": false, "kinetic_energy": "Sc 58%, O 35%"}, {"frequency_cm-1": 217, "symmetry": "B1u (∥ c)", "relative_intensity": 0, "raman_active": false, "kinetic_energy": "O 44%, Sc 43%"}, {"frequency_cm-1": 221, "symmetry": "B2g", "relative_intensity": null, "raman_active": true, "kinetic_energy": "Sc 58%, O 36%"}, {"frequency_cm-1": 226, "symmetry": "B3u (∥ a)", "relative_intensity": 2, "raman_active": false, "kinetic_energy": "O 93%"}, {"frequency_cm-1": 227, "symmetry": "Au", "relative_intensity": null, "raman_active": false, "kinetic_energy": "O 57%, Sc 35%"}, {"frequency_cm-1": 227, "symmetry": "B1u (∥ c)", "relative_intensity": 7, "raman_active": false, "kinetic_energy": "Sc 64%, O 34%"}, {"frequency_cm-1": 228, "symmetry": "B1g", "relative_intensity": null, "raman_active": true, "kinetic_energy": "Sc 81%, O 19%"}, {"frequency_cm-1": 228, "symmetry": "B2g", "relative_intensity": null, "raman_active": true, "kinetic_energy": "Sc 53%, O 40%"}, {"frequency_cm-1": 230, "symmetry": "B3g", "relative_intensity": null, "raman_active": true, "kinetic_energy": "Sc 64%, O 29%"}, {"frequency_cm-1": 232, "symmetry": "B2u (∥ b)", "relative_intensity": 5, "raman_active": false, "kinetic_energy": "Sc 61%, O 30%"}, {"frequency_cm-1": 239, "symmetry": "B2g", "relative_intensity": null, "raman_active": true, "kinetic_energy": "Sc 62%, O 33%"}, {"frequency_cm-1": 244, "symmetry": "B2u (∥ b)", "relative_intensity": 10, "raman_active": false, "kinetic_energy": "O 55%, Sc 44%"}, {"frequency_cm-1": 246, "symmetry": "B3g", "relative_intensity": null, "raman_active": true, "kinetic_energy": "Sc 54%, O 44%"}, {"frequency_cm-1": 247, "symmetry": "Ag", "relative_intensity": null, "raman_active": true, "kinetic_energy": "O 51%, Sc 47%"}, {"frequency_cm-1": 251, "symmetry": "B3u (∥ a)", "relative_intensity": 63, "raman_active": false, "kinetic_energy": "O 52%, Sc 43%"}, {"frequency_cm-1": 255, "symmetry": "B1g", "relative_intensity": null, "raman_active": true, "kinetic_energy": "O 72%, Sc 23%"}, {"frequency_cm-1": 259, "symmetry": "B2g", "relative_intensity": null, "raman_active": true, "kinetic_energy": "O 88%"}, {"frequency_cm-1": 262, "symmetry": "Ag", "relative_intensity": null, "raman_active": true, "kinetic_energy": "O 52%, Sc 47%"}, {"frequency_cm-1": 264, "symmetry": "B1u (∥ c)", "relative_intensity": 6, "raman_active": false, "kinetic_energy": "O 69%, Sc 25%"}, {"frequency_cm-1": 264, "symmetry": "B3u (∥ a)", "relative_intensity": 0, "raman_active": false, "kinetic_energy": "O 95%", "motion": "stretches Bi–O"}, {"frequency_cm-1": 264, "symmetry": "B3g", "relative_intensity": null, "raman_active": true, "kinetic_energy": "O 78%, Sc 20%"}, {"frequency_cm-1": 265, "symmetry": "B2u (∥ b)", "relative_intensity": 0, "raman_active": false, "kinetic_energy": "Sc 57%, O 43%"}, {"frequency_cm-1": 267, "symmetry": "B2g", "relative_intensity": null, "raman_active": true, "kinetic_energy": "O 79%, Sc 19%"}, {"frequency_cm-1": 267, "symmetry": "B3u (∥ a)", "relative_intensity": 2, "raman_active": false, "kinetic_energy": "Sc 60%, O 33%"}, {"frequency_cm-1": 270, "symmetry": "B1g", "relative_intensity": null, "raman_active": true, "kinetic_energy": "Sc 59%, O 34%"}, {"frequency_cm-1": 271, "symmetry": "B1u (∥ c)", "relative_intensity": 5, "raman_active": false, "kinetic_energy": "O 92%"}, {"frequency_cm-1": 272, "symmetry": "Au", "relative_intensity": null, "raman_active": false, "kinetic_energy": "O 51%, Sc 45%"}, {"frequency_cm-1": 276, "symmetry": "B3u (∥ a)", "relative_intensity": 1, "raman_active": false, "kinetic_energy": "Sc 52%, O 38%"}, {"frequency_cm-1": 278, "symmetry": "B2u (∥ b)", "relative_intensity": 0, "raman_active": false, "kinetic_energy": "Sc 54%, O 40%"}, {"frequency_cm-1": 278, "symmetry": "Ag", "relative_intensity": null, "raman_active": true, "kinetic_energy": "Sc 58%, O 36%"}, {"frequency_cm-1": 278, "symmetry": "Au", "relative_intensity": null, "raman_active": false, "kinetic_energy": "Sc 70%, O 29%"}, {"frequency_cm-1": 279, "symmetry": "B3g", "relative_intensity": null, "raman_active": true, "kinetic_energy": "Sc 74%, O 23%"}, {"frequency_cm-1": 280, "symmetry": "B1u (∥ c)", "relative_intensity": 0, "raman_active": false, "kinetic_energy": "Sc 67%, O 27%"}, {"frequency_cm-1": 284, "symmetry": "Ag", "relative_intensity": null, "raman_active": true, "kinetic_energy": "Sc 56%, O 40%"}, {"frequency_cm-1": 284, "symmetry": "Au", "relative_intensity": null, "raman_active": false, "kinetic_energy": "Sc 74%, O 20%"}, {"frequency_cm-1": 285, "symmetry": "B1g", "relative_intensity": null, "raman_active": true, "kinetic_energy": "Sc 56%, O 38%"}, {"frequency_cm-1": 287, "symmetry": "B3u (∥ a)", "relative_intensity": 100, "raman_active": false, "kinetic_energy": "Sc 76%, O 22%"}, {"frequency_cm-1": 289, "symmetry": "B2u (∥ b)", "relative_intensity": 28, "raman_active": false, "kinetic_energy": "O 49%, Sc 47%"}, {"frequency_cm-1": 291, "symmetry": "B3g", "relative_intensity": null, "raman_active": true, "kinetic_energy": "Sc 53%, O 40%"}, {"frequency_cm-1": 291, "symmetry": "B1g", "relative_intensity": null, "raman_active": true, "kinetic_energy": "Sc 78%, O 19%"}, {"frequency_cm-1": 293, "symmetry": "B2g", "relative_intensity": null, "raman_active": true, "kinetic_energy": "O 71%, Sc 22%", "motion": "stretches Bi–O"}, {"frequency_cm-1": 296, "symmetry": "Ag", "relative_intensity": null, "raman_active": true, "kinetic_energy": "Sc 48%, O 47%"}, {"frequency_cm-1": 298, "symmetry": "B2g", "relative_intensity": null, "raman_active": true, "kinetic_energy": "Sc 59%, O 36%"}, {"frequency_cm-1": 301, "symmetry": "B3u (∥ a)", "relative_intensity": 4, "raman_active": false, "kinetic_energy": "O 83%, Sc 16%"}, {"frequency_cm-1": 303, "symmetry": "B2u (∥ b)", "relative_intensity": 30, "raman_active": false, "kinetic_energy": "O 53%, Sc 45%"}, {"frequency_cm-1": 305, "symmetry": "B1u (∥ c)", "relative_intensity": 23, "raman_active": false, "kinetic_energy": "Sc 64%, O 34%"}, {"frequency_cm-1": 306, "symmetry": "Ag", "relative_intensity": null, "raman_active": true, "kinetic_energy": "Sc 65%, O 30%"}, {"frequency_cm-1": 307, "symmetry": "B1u (∥ c)", "relative_intensity": 46, "raman_active": false, "kinetic_energy": "O 70%, Sc 27%"}, {"frequency_cm-1": 308, "symmetry": "B3g", "relative_intensity": null, "raman_active": true, "kinetic_energy": "O 49%, Sc 49%"}, {"frequency_cm-1": 310, "symmetry": "B2g", "relative_intensity": null, "raman_active": true, "kinetic_energy": "Sc 51%, O 45%"}, {"frequency_cm-1": 315, "symmetry": "Ag", "relative_intensity": null, "raman_active": true, "kinetic_energy": "O 69%, Sc 29%", "motion": "stretches Bi–O and Sc–O"}, {"frequency_cm-1": 316, "symmetry": "B2g", "relative_intensity": null, "raman_active": true, "kinetic_energy": "O 69%, Sc 29%", "motion": "stretches Bi–O and Sc–O"}, {"frequency_cm-1": 318, "symmetry": "B2u (∥ b)", "relative_intensity": 66, "raman_active": false, "kinetic_energy": "Sc 73%, O 26%", "motion": "stretches Sc–O"}, {"frequency_cm-1": 323, "symmetry": "Au", "relative_intensity": null, "raman_active": false, "kinetic_energy": "Sc 78%, O 20%", "motion": "stretches Sc–O"}, {"frequency_cm-1": 327, "symmetry": "B3u (∥ a)", "relative_intensity": 1, "raman_active": false, "kinetic_energy": "Sc 71%, O 26%", "motion": "stretches Sc–O"}, {"frequency_cm-1": 328, "symmetry": "B1g", "relative_intensity": null, "raman_active": true, "kinetic_energy": "O 60%, Sc 39%", "motion": "stretches Bi–O"}, {"frequency_cm-1": 332, "symmetry": "B3u (∥ a)", "relative_intensity": 0, "raman_active": false, "kinetic_energy": "O 51%, Sc 47%"}, {"frequency_cm-1": 334, "symmetry": "B3g", "relative_intensity": null, "raman_active": true, "kinetic_energy": "Sc 53%, O 41%"}, {"frequency_cm-1": 334, "symmetry": "B1u (∥ c)", "relative_intensity": 59, "raman_active": false, "kinetic_energy": "O 55%, Sc 38%"}, {"frequency_cm-1": 334, "symmetry": "Au", "relative_intensity": null, "raman_active": false, "kinetic_energy": "O 58%, Sc 35%"}, {"frequency_cm-1": 343, "symmetry": "B2g", "relative_intensity": null, "raman_active": true, "kinetic_energy": "O 83%", "motion": "stretches Bi–O"}, {"frequency_cm-1": 344, "symmetry": "B1u (∥ c)", "relative_intensity": 9, "raman_active": false, "kinetic_energy": "O 54%, Sc 41%"}, {"frequency_cm-1": 347, "symmetry": "B1u (∥ c)", "relative_intensity": 12, "raman_active": false, "kinetic_energy": "O 71%, Sc 26%", "motion": "stretches Bi–O"}, {"frequency_cm-1": 349, "symmetry": "B2g", "relative_intensity": null, "raman_active": true, "kinetic_energy": "O 58%, Sc 37%", "motion": "stretches Bi–O"}, {"frequency_cm-1": 349, "symmetry": "B2u (∥ b)", "relative_intensity": 51, "raman_active": false, "kinetic_energy": "O 56%, Sc 40%", "motion": "stretches Bi–O"}, {"frequency_cm-1": 354, "symmetry": "Ag", "relative_intensity": null, "raman_active": true, "kinetic_energy": "O 97%", "motion": "stretches Bi–O"}, {"frequency_cm-1": 355, "symmetry": "B3u (∥ a)", "relative_intensity": 34, "raman_active": false, "kinetic_energy": "O 71%, Sc 26%"}, {"frequency_cm-1": 356, "symmetry": "B1g", "relative_intensity": null, "raman_active": true, "kinetic_energy": "O 69%, Sc 28%"}, {"frequency_cm-1": 359, "symmetry": "B2g", "relative_intensity": null, "raman_active": true, "kinetic_energy": "O 47%, Sc 47%"}, {"frequency_cm-1": 360, "symmetry": "B1g", "relative_intensity": null, "raman_active": true, "kinetic_energy": "O 91%", "motion": "stretches Bi–O and Sc–O"}, {"frequency_cm-1": 361, "symmetry": "Ag", "relative_intensity": null, "raman_active": true, "kinetic_energy": "O 77%, Sc 19%", "motion": "stretches Bi–O"}, {"frequency_cm-1": 362, "symmetry": "B3g", "relative_intensity": null, "raman_active": true, "kinetic_energy": "O 78%, Sc 21%", "motion": "stretches Bi–O"}, {"frequency_cm-1": 365, "symmetry": "Au", "relative_intensity": null, "raman_active": false, "kinetic_energy": "O 83%", "motion": "stretches Bi–O"}, {"frequency_cm-1": 367, "symmetry": "B3u (∥ a)", "relative_intensity": 18, "raman_active": false, "kinetic_energy": "O 90%", "motion": "stretches Bi–O"}, {"frequency_cm-1": 367, "symmetry": "Au", "relative_intensity": null, "raman_active": false, "kinetic_energy": "O 89%", "motion": "stretches Bi–O"}, {"frequency_cm-1": 367, "symmetry": "Ag", "relative_intensity": null, "raman_active": true, "kinetic_energy": "O 93%", "motion": "stretches Bi–O"}, {"frequency_cm-1": 368, "symmetry": "B1u (∥ c)", "relative_intensity": 10, "raman_active": false, "kinetic_energy": "O 67%, Sc 29%", "motion": "stretches Bi–O"}, {"frequency_cm-1": 371, "symmetry": "B2u (∥ b)", "relative_intensity": 12, "raman_active": false, "kinetic_energy": "O 89%", "motion": "stretches Bi–O"}, {"frequency_cm-1": 373, "symmetry": "B3g", "relative_intensity": null, "raman_active": true, "kinetic_energy": "O 79%, Sc 16%", "motion": "stretches Sc–O and Bi–O"}, {"frequency_cm-1": 373, "symmetry": "B3u (∥ a)", "relative_intensity": 17, "raman_active": false, "kinetic_energy": "O 81%, Sc 18%", "motion": "stretches Bi–O"}, {"frequency_cm-1": 380, "symmetry": "B2u (∥ b)", "relative_intensity": 17, "raman_active": false, "kinetic_energy": "O 90%", "motion": "stretches Sc–O and Bi–O"}, {"frequency_cm-1": 380, "symmetry": "B1u (∥ c)", "relative_intensity": 6, "raman_active": false, "kinetic_energy": "O 81%, Sc 18%", "motion": "stretches Bi–O"}, {"frequency_cm-1": 381, "symmetry": "B1g", "relative_intensity": null, "raman_active": true, "kinetic_energy": "O 85%", "motion": "stretches Bi–O and Sc–O"}, {"frequency_cm-1": 390, "symmetry": "Ag", "relative_intensity": null, "raman_active": true, "kinetic_energy": "O 64%, Sc 33%", "motion": "stretches Sc–O and Bi–O"}, {"frequency_cm-1": 394, "symmetry": "B1g", "relative_intensity": null, "raman_active": true, "kinetic_energy": "O 88%", "motion": "stretches Bi–O and Sc–O"}, {"frequency_cm-1": 395, "symmetry": "B2g", "relative_intensity": null, "raman_active": true, "kinetic_energy": "O 88%", "motion": "stretches Bi–O and Sc–O"}, {"frequency_cm-1": 395, "symmetry": "B3u (∥ a)", "relative_intensity": 1, "raman_active": false, "kinetic_energy": "O 78%, Sc 19%", "motion": "stretches Sc–O and Bi–O"}, {"frequency_cm-1": 396, "symmetry": "Ag", "relative_intensity": null, "raman_active": true, "kinetic_energy": "O 84%", "motion": "stretches Bi–O"}, {"frequency_cm-1": 399, "symmetry": "B3g", "relative_intensity": null, "raman_active": true, "kinetic_energy": "O 92%", "motion": "stretches Bi–O and Sc–O"}, {"frequency_cm-1": 401, "symmetry": "B2u (∥ b)", "relative_intensity": 42, "raman_active": false, "kinetic_energy": "O 93%", "motion": "stretches Sc–O and Bi–O"}, {"frequency_cm-1": 401, "symmetry": "B1u (∥ c)", "relative_intensity": 4, "raman_active": false, "kinetic_energy": "O 89%", "motion": "stretches Bi–O"}, {"frequency_cm-1": 402, "symmetry": "Ag", "relative_intensity": null, "raman_active": true, "kinetic_energy": "O 92%", "motion": "stretches Bi–O and Sc–O"}, {"frequency_cm-1": 403, "symmetry": "Au", "relative_intensity": null, "raman_active": false, "kinetic_energy": "O 85%", "motion": "stretches Bi–O"}, {"frequency_cm-1": 407, "symmetry": "Au", "relative_intensity": null, "raman_active": false, "kinetic_energy": "O 91%", "motion": "stretches Sc–O and Bi–O"}, {"frequency_cm-1": 409, "symmetry": "B3u (∥ a)", "relative_intensity": 0, "raman_active": false, "kinetic_energy": "O 92%", "motion": "stretches Bi–O"}, {"frequency_cm-1": 419, "symmetry": "B2g", "relative_intensity": null, "raman_active": true, "kinetic_energy": "O 87%", "motion": "stretches Bi–O"}, {"frequency_cm-1": 421, "symmetry": "Au", "relative_intensity": null, "raman_active": false, "kinetic_energy": "O 93%", "motion": "stretches Sc–O"}, {"frequency_cm-1": 422, "symmetry": "B2g", "relative_intensity": null, "raman_active": true, "kinetic_energy": "O 92%", "motion": "stretches Bi–O"}, {"frequency_cm-1": 423, "symmetry": "B3g", "relative_intensity": null, "raman_active": true, "kinetic_energy": "O 92%", "motion": "stretches Sc–O"}, {"frequency_cm-1": 424, "symmetry": "B1u (∥ c)", "relative_intensity": 57, "raman_active": false, "kinetic_energy": "O 91%", "motion": "stretches Sc–O"}, {"frequency_cm-1": 425, "symmetry": "Ag", "relative_intensity": null, "raman_active": true, "kinetic_energy": "O 96%", "motion": "stretches Bi–O and Sc–O"}, {"frequency_cm-1": 426, "symmetry": "B1g", "relative_intensity": null, "raman_active": true, "kinetic_energy": "O 93%", "motion": "stretches Sc–O"}, {"frequency_cm-1": 428, "symmetry": "B2g", "relative_intensity": null, "raman_active": true, "kinetic_energy": "O 91%", "motion": "stretches Sc–O"}, {"frequency_cm-1": 429, "symmetry": "B1u (∥ c)", "relative_intensity": 3, "raman_active": false, "kinetic_energy": "O 96%", "motion": "stretches Sc–O"}, {"frequency_cm-1": 431, "symmetry": "B2u (∥ b)", "relative_intensity": 22, "raman_active": false, "kinetic_energy": "O 84%, Sc 16%", "motion": "stretches Sc–O"}, {"frequency_cm-1": 435, "symmetry": "B3g", "relative_intensity": null, "raman_active": true, "kinetic_energy": "O 95%", "motion": "stretches Sc–O"}, {"frequency_cm-1": 439, "symmetry": "Au", "relative_intensity": null, "raman_active": false, "kinetic_energy": "O 96%", "motion": "stretches Sc–O"}, {"frequency_cm-1": 439, "symmetry": "B1u (∥ c)", "relative_intensity": 2, "raman_active": false, "kinetic_energy": "O 96%", "motion": "stretches Bi–O and Sc–O"}, {"frequency_cm-1": 442, "symmetry": "B1g", "relative_intensity": null, "raman_active": true, "kinetic_energy": "O 91%", "motion": "stretches Sc–O"}, {"frequency_cm-1": 444, "symmetry": "Au", "relative_intensity": null, "raman_active": false, "kinetic_energy": "O 95%", "motion": "stretches Sc–O"}, {"frequency_cm-1": 444, "symmetry": "B2u (∥ b)", "relative_intensity": 0, "raman_active": false, "kinetic_energy": "O 95%", "motion": "stretches Sc–O"}, {"frequency_cm-1": 445, "symmetry": "B1g", "relative_intensity": null, "raman_active": true, "kinetic_energy": "O 90%", "motion": "stretches Sc–O and Bi–O"}, {"frequency_cm-1": 445, "symmetry": "B3u (∥ a)", "relative_intensity": 3, "raman_active": false, "kinetic_energy": "O 89%", "motion": "stretches Sc–O and Bi–O"}, {"frequency_cm-1": 447, "symmetry": "B1u (∥ c)", "relative_intensity": 8, "raman_active": false, "kinetic_energy": "O 92%", "motion": "stretches Sc–O"}, {"frequency_cm-1": 448, "symmetry": "B3g", "relative_intensity": null, "raman_active": true, "kinetic_energy": "O 94%", "motion": "stretches Sc–O"}, {"frequency_cm-1": 452, "symmetry": "Ag", "relative_intensity": null, "raman_active": true, "kinetic_energy": "O 93%", "motion": "stretches Sc–O"}, {"frequency_cm-1": 452, "symmetry": "B1g", "relative_intensity": null, "raman_active": true, "kinetic_energy": "O 97%", "motion": "stretches Sc–O"}, {"frequency_cm-1": 458, "symmetry": "Au", "relative_intensity": null, "raman_active": false, "kinetic_energy": "O 97%", "motion": "stretches Sc–O"}, {"frequency_cm-1": 463, "symmetry": "B3g", "relative_intensity": null, "raman_active": true, "kinetic_energy": "O 95%", "motion": "stretches Sc–O"}, {"frequency_cm-1": 463, "symmetry": "B2g", "relative_intensity": null, "raman_active": true, "kinetic_energy": "O 95%", "motion": "stretches Sc–O"}, {"frequency_cm-1": 465, "symmetry": "B3u (∥ a)", "relative_intensity": 6, "raman_active": false, "kinetic_energy": "O 91%", "motion": "stretches Sc–O"}, {"frequency_cm-1": 466, "symmetry": "Ag", "relative_intensity": null, "raman_active": true, "kinetic_energy": "O 85%", "motion": "stretches Sc–O"}, {"frequency_cm-1": 470, "symmetry": "B2u (∥ b)", "relative_intensity": 0, "raman_active": false, "kinetic_energy": "O 95%", "motion": "stretches Sc–O"}, {"frequency_cm-1": 475, "symmetry": "Ag", "relative_intensity": null, "raman_active": true, "kinetic_energy": "O 94%", "motion": "stretches Sc–O"}, {"frequency_cm-1": 487, "symmetry": "B1g", "relative_intensity": null, "raman_active": true, "kinetic_energy": "O 94%", "motion": "stretches Sc–O"}, {"frequency_cm-1": 488, "symmetry": "B3g", "relative_intensity": null, "raman_active": true, "kinetic_energy": "O 96%", "motion": "stretches Sc–O"}, {"frequency_cm-1": 491, "symmetry": "B3u (∥ a)", "relative_intensity": 0, "raman_active": false, "kinetic_energy": "O 97%", "motion": "stretches Sc–O"}, {"frequency_cm-1": 493, "symmetry": "B2u (∥ b)", "relative_intensity": 0, "raman_active": false, "kinetic_energy": "O 96%", "motion": "stretches Sc–O"}, {"frequency_cm-1": 494, "symmetry": "B2g", "relative_intensity": null, "raman_active": true, "kinetic_energy": "O 94%", "motion": "stretches Bi–O"}, {"frequency_cm-1": 499, "symmetry": "B2g", "relative_intensity": null, "raman_active": true, "kinetic_energy": "O 95%", "motion": "stretches Sc–O"}, {"frequency_cm-1": 503, "symmetry": "B1u (∥ c)", "relative_intensity": 0, "raman_active": false, "kinetic_energy": "O 94%", "motion": "stretches Bi–O"}, {"frequency_cm-1": 505, "symmetry": "B1g", "relative_intensity": null, "raman_active": true, "kinetic_energy": "O 97%", "motion": "stretches Sc–O"}, {"frequency_cm-1": 510, "symmetry": "Ag", "relative_intensity": null, "raman_active": true, "kinetic_energy": "O 96%", "motion": "stretches Sc–O"}, {"frequency_cm-1": 510, "symmetry": "B3u (∥ a)", "relative_intensity": 41, "raman_active": false, "kinetic_energy": "O 96%", "motion": "stretches Sc–O"}, {"frequency_cm-1": 513, "symmetry": "Au", "relative_intensity": null, "raman_active": false, "kinetic_energy": "O 97%", "motion": "stretches Sc–O"}, {"frequency_cm-1": 516, "symmetry": "B2u (∥ b)", "relative_intensity": 0, "raman_active": false, "kinetic_energy": "O 97%", "motion": "stretches Sc–O"}, {"frequency_cm-1": 517, "symmetry": "B3g", "relative_intensity": null, "raman_active": true, "kinetic_energy": "O 97%", "motion": "stretches Sc–O and Bi–O"}, {"frequency_cm-1": 521, "symmetry": "B3g", "relative_intensity": null, "raman_active": true, "kinetic_energy": "O 97%", "motion": "stretches Sc–O"}, {"frequency_cm-1": 522, "symmetry": "B3u (∥ a)", "relative_intensity": 9, "raman_active": false, "kinetic_energy": "O 97%", "motion": "stretches Bi–O and Sc–O"}, {"frequency_cm-1": 523, "symmetry": "B2g", "relative_intensity": null, "raman_active": true, "kinetic_energy": "O 97%", "motion": "stretches Sc–O and Bi–O"}, {"frequency_cm-1": 523, "symmetry": "Ag", "relative_intensity": null, "raman_active": true, "kinetic_energy": "O 96%", "motion": "stretches Bi–O and Sc–O"}, {"frequency_cm-1": 526, "symmetry": "B2u (∥ b)", "relative_intensity": 0, "raman_active": false, "kinetic_energy": "O 98%", "motion": "stretches Sc–O and Bi–O"}, {"frequency_cm-1": 535, "symmetry": "B1g", "relative_intensity": null, "raman_active": true, "kinetic_energy": "O 97%", "motion": "stretches Sc–O and Bi–O"}, {"frequency_cm-1": 540, "symmetry": "B1u (∥ c)", "relative_intensity": 0, "raman_active": false, "kinetic_energy": "O 95%", "motion": "stretches Bi–O and Sc–O"}, {"frequency_cm-1": 542, "symmetry": "Au", "relative_intensity": null, "raman_active": false, "kinetic_energy": "O 94%", "motion": "stretches Bi–O and Sc–O"}, {"frequency_cm-1": 547, "symmetry": "B3u (∥ a)", "relative_intensity": 2, "raman_active": false, "kinetic_energy": "O 96%", "motion": "stretches Bi–O and Sc–O"}, {"frequency_cm-1": 547, "symmetry": "B2g", "relative_intensity": null, "raman_active": true, "kinetic_energy": "O 95%", "motion": "stretches Bi–O and Sc–O"}, {"frequency_cm-1": 549, "symmetry": "B1u (∥ c)", "relative_intensity": 0, "raman_active": false, "kinetic_energy": "O 95%", "motion": "stretches Bi–O and Sc–O"}, {"frequency_cm-1": 558, "symmetry": "Ag", "relative_intensity": null, "raman_active": true, "kinetic_energy": "O 86%", "motion": "stretches Bi–O and Sc–O"}, {"frequency_cm-1": 587, "symmetry": "B2u (∥ b)", "relative_intensity": 0, "raman_active": false, "kinetic_energy": "O 98%", "motion": "stretches Sc–O"}, {"frequency_cm-1": 604, "symmetry": "B1g", "relative_intensity": null, "raman_active": true, "kinetic_energy": "O 81%, Sc 16%", "motion": "stretches Sc–O"}, {"frequency_cm-1": 604, "symmetry": "B3u (∥ a)", "relative_intensity": 0, "raman_active": false, "kinetic_energy": "O 82%, Sc 16%", "motion": "stretches Sc–O"}, {"frequency_cm-1": 633, "symmetry": "B3g", "relative_intensity": null, "raman_active": true, "kinetic_energy": "O 94%", "motion": "stretches Sc–O"}, {"frequency_cm-1": 636, "symmetry": "Au", "relative_intensity": null, "raman_active": false, "kinetic_energy": "O 94%", "motion": "stretches Sc–O"}, {"frequency_cm-1": 637, "symmetry": "B2g", "relative_intensity": null, "raman_active": true, "kinetic_energy": "O 90%", "motion": "stretches Sc–O"}, {"frequency_cm-1": 639, "symmetry": "B1u (∥ c)", "relative_intensity": 0, "raman_active": false, "kinetic_energy": "O 91%", "motion": "stretches Sc–O"}, {"frequency_cm-1": 646, "symmetry": "B3u (∥ a)", "relative_intensity": 0, "raman_active": false, "kinetic_energy": "O 99%", "motion": "stretches Sc–O"}, {"frequency_cm-1": 647, "symmetry": "Au", "relative_intensity": null, "raman_active": false, "kinetic_energy": "O 94%", "motion": "stretches Sc–O"}, {"frequency_cm-1": 648, "symmetry": "B1u (∥ c)", "relative_intensity": 0, "raman_active": false, "kinetic_energy": "O 89%", "motion": "stretches Sc–O"}, {"frequency_cm-1": 651, "symmetry": "B3g", "relative_intensity": null, "raman_active": true, "kinetic_energy": "O 93%", "motion": "stretches Sc–O"}, {"frequency_cm-1": 651, "symmetry": "B2g", "relative_intensity": null, "raman_active": true, "kinetic_energy": "O 90%", "motion": "stretches Sc–O"}, {"frequency_cm-1": 657, "symmetry": "Ag", "relative_intensity": null, "raman_active": true, "kinetic_energy": "O 99%", "motion": "stretches Sc–O"}, {"frequency_cm-1": 657, "symmetry": "B2u (∥ b)", "relative_intensity": 0, "raman_active": false, "kinetic_energy": "O 99%", "motion": "stretches Sc–O"}, {"frequency_cm-1": 664, "symmetry": "B1g", "relative_intensity": null, "raman_active": true, "kinetic_energy": "O 100%", "motion": "stretches Sc–O"}]}, "ground_state": {"method": "r²SCAN", "program": "dft", "energy_above_hull_meV_per_atom": 25, "magnetic_order": "none"}, "notes_on_the_results": {"notes": ["The Born charges, as means over directions and each element's atoms, are 4.04 for Bi, 4.07 for Sc and −2.70 for O. A line's dipole needn't follow from the mean Born charges, since their principal values run from 3.28 to 4.74 for Bi, from 2.94 to 4.83 for Sc and from −3.54 to −1.81 for O.", "The remaining notes are on the crystal's structure and ground state.", "The ground state's band edges weren't searched for again with spin–orbit coupling, so its gap with that may be too wide.", "Without spin–orbit coupling, a wide gap in r²SCAN of an oxide of Bi is typically within about 10% of the measured edge of absorption."]}, "run_times": {"this_property": ["r²SCAN DFPT Γ-point phonons, permittivity and Born charges with their ground state (80 atoms, 8 k-points, further k-points of its own for the field's response): 9.0 min on 16 vCPUs (AMD EPYC).", "r²SCAN DFPT Γ-point phonons with their ground state (80 atoms, 40 k-points): 31 min on 16 vCPUs (AMD EPYC).", "Together these used 11 vCPU-hours."]}}